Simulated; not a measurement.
{"formula": "KAgCO3", "space_group": "Pcca", "property": "electronic permittivity and Born charges", "method": {"name": "HSE06 perturbation theory, with the ions held, on the structure from r²SCAN", "program": "dft", "known_error": "In our tests of HSE06 on 19 crystals without moments, the electronic permittivity was typically 2% from the measured one, and at worst 35% too low."}, "notes": ["The indices and the reflectance, at normal incidence, hold well below the gap and above the vibrations, and the polarisability is by Clausius and Mossotti's relation. A single permittivity is a mean over directions, and the single index and the reflectance follow from the mean electronic permittivity. The principal indices are listed lowest first, and the birefringence is their spread.", "Tensors have x along a and y in the plane of a and b, and a Born tensor is that of the atom at its site's listed position, with a row for each direction of the field. An element's sites are numbered in the structure's order.", "The structure's stability wasn't tested in HSE06.", "The remaining notes are on the crystal's structure and ground state.", "r²SCAN puts Cu's and Ag's filled d levels too high, so such a compound's gap is typically 0.8 to 1.5 eV too narrow, and can close."], "values": {"electronic_permittivity": 3.05, "refractive_index": 1.75, "principal_refractive_indices": [1.736, 1.738, 1.762], "birefringence": 0.026, "reflectance_below_the_gap": 0.074, "electronic_polarisability_Å3_per_formula_unit": 8.33, "electronic_permittivity_tensor": [[3.02, 0, 0], [0, 3.01, 0], [0, 0, 3.1]], "born_charges_e": [{"site": "K", "mean": 1.27, "tensor": [[1.2, 0, -0.03], [0, 1.43, 0], [0.02, 0, 1.17]]}, {"site": "Ag", "mean": 1.01, "tensor": [[0.9, 0.21, 0], [0.24, 1.23, 0], [0, 0, 0.91]]}, {"site": "C", "mean": 2.21, "tensor": [[1.92, 0, -1.44], [0, 3.03, 0], [-1.23, 0, 1.68]]}, {"site": "O1", "mean": -1.57, "tensor": [[-1.0, 0, 0.19], [0, -2.78, 0], [0.17, 0, -0.93]]}, {"site": "O2", "mean": -1.46, "tensor": [[-1.51, 0.34, 0.65], [0.57, -1.46, -0.49], [0.56, -0.27, -1.41]]}]}, "structure": {"cell": {"a": 5.687, "b": 10.29, "c": 5.882}, "sites": [["K", "4c", 0, 0.3615, 0.25], ["Ag", "4d", 0.25, 0, 0.1351], ["C", "4c", 0, 0.7453, 0.25], ["O", "4c", 0, 0.6216, 0.25], ["O", "8f", 0.1429, 0.1944, 0.6149]], "relaxed_in": "r²SCAN", "starting_structure": "a calculated one from the Materials Cloud three-dimensional crystals database, as copied in the data set Massive Atomic Diversity"}, "ground_state": {"method": "r²SCAN", "program": "dft", "energy_above_hull_meV_per_atom": 0, "magnetic_order": "none"}, "run_times": {"this_property": ["HSE06 single point (24 atoms, 18 k-points): 35 s on 16 vCPUs (Intel Xeon).", "HSE06 DFPT permittivity and Born charges with their ground state (24 atoms, 18 k-points, further k-points of its own for the field's response): 2.2 min on 32 vCPUs (Intel Xeon).", "Together these used 81 vCPU-minutes."]}}